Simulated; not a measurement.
{"formula": "Ba3SiS5", "space_group": "Pnma", "property": "Seebeck coefficient against doping and temperature", "of": {"carriers": "electrons"}, "method": {"name": "Boltzmann equation at a constant relaxation time, on r²SCAN's bands with spin–orbit coupling and without rVV10", "program": "The DFT code and BoltzTraP2 26.3.1", "known_error": "In our only tests with gaps over 1 eV in r²SCAN, on three oxides and TiCoSb, whose gaps reach 2.2 eV, it fell short of all 14 measured coefficients, typically by a third. Our checks add no k-points between the lines that a note describes, so a value can occasionally be off by several times what they show, above all where many bands cross near an edge, as in a supercell."}, "notes": ["Each mass is that of one parabolic band with as many electrons and the same conductivity or Seebeck coefficient.", "The values without an axis are for grains of all orientations side by side.", "While one sign of carrier conducts, the coefficient depends on how the relaxation time changes with energy, and not on its length. The second set of values has scattering in proportion to the density of states, which in doped crystals missed measurements by more, nearly always falling short, and sometimes had the wrong sign.", "The highest power factor is sought among the dopings of 10¹⁷ to 10²¹ per cm³ that give the coefficient the carriers' own sign, and leave the Fermi level within 0.5 eV of the gap.", "Doping only moves the Fermi level in the static crystal's bands, which is crude at 10²¹ per cm³. Phonon drag and polarons are left out, and whether the crystal can be so doped or so heated isn't calculated.", "The remaining notes are on the crystal's structure and ground state.", "The gap in r²SCAN+rVV10 is typically 20 to 30% too narrow, by our tests."], "structure": {"cell": {"a": 11.941, "b": 9.478, "c": 8.545}, "sites": [["Ba", "4c", 0.0225, 0.25, 0.1128], ["Ba", "8d", 0.1815, 0.0193, 0.5763], ["Si", "4c", 0.4024, 0.25, 0.8062], ["S", "4c", 0.2266, 0.25, 0.8497], ["S", "4c", 0.2664, 0.25, 0.3178], ["S", "4c", 0.4946, 0.25, 0.0161], ["S", "8d", 0.0554, 0.5644, 0.1851]], "relaxed_in": "r²SCAN+rVV10", "starting_structure": "a measured one from the Crystallography Open Database"}, "values": {"net_doping_per_cm3": [1e+18, 1e+19, 1e+20, 1e+21], "seebeck_coefficient_microvolt_per_K": {"300 K": [-522, -331, -178, -72], "600 K": [-668, -470, -281, -115], "900 K": [-726, -528, -332, -146]}, "seebeck_coefficient_with_scattering_by_density_of_states_microvolt_per_K": {"300 K": [-408, -215, -59, -11], "600 K": [-543, -346, -161, -39], "900 K": [-624, -426, -233, -74]}, "seebeck_coefficient_by_axis_microvolt_per_K": {"a": {"300 K": [-516, -325, -175, -82], "600 K": [-672, -474, -286, -123], "900 K": [-732, -534, -339, -154]}, "b": {"300 K": [-520, -331, -194, -73], "600 K": [-677, -480, -290, -114], "900 K": [-731, -532, -336, -147]}, "c": {"300 K": [-526, -333, -168, -62], "600 K": [-656, -459, -268, -108], "900 K": [-716, -518, -322, -140]}}, "conductivity_over_relaxation_time_1e18_per_ohm_m_s": {"300 K": [0.03, 0.29, 2.6, 17], "600 K": [0.019, 0.19, 1.8, 14], "900 K": [0.014, 0.14, 1.4, 11]}, "conductivity_over_relaxation_time_by_axis_1e18_per_ohm_m_s": {"a": {"300 K": [0.023, 0.23, 2.0, 13], "600 K": [0.015, 0.15, 1.4, 11], "900 K": [0.011, 0.11, 1.1, 8.9]}, "b": {"300 K": [0.03, 0.29, 2.5, 20], "600 K": [0.021, 0.21, 2.0, 16], "900 K": [0.015, 0.15, 1.5, 12]}, "c": {"300 K": [0.036, 0.36, 3.3, 17], "600 K": [0.023, 0.22, 2.1, 14], "900 K": [0.015, 0.15, 1.5, 11]}}, "fermi_level_above_the_conduction_band_bottom_eV": {"300 K": [-0.08, -0.02, 0.06, 0.17], "600 K": [-0.25, -0.13, -0.01, 0.14], "900 K": [-0.46, -0.28, -0.1, 0.11]}, "conductivity_mass_in_electron_masses": {"300 K": [0.94, 0.96, 1.1, 1.7], "600 K": [1.4, 1.5, 1.5, 2.1], "900 K": [2.0, 2.0, 2.1, 2.6]}, "seebeck_mass_in_electron_masses": {"300 K": [1.2, 1.3, 1.7, 2.5], "600 K": [1.9, 1.9, 2.0, 2.1], "900 K": [2.0, 2.0, 2.0, 2.0]}, "highest_power_factor_over_relaxation_time_1e10_W_per_m_K2_s": {"300 K": 11, "600 K": 21, "900 K": 25}, "doping_at_that_power_factor_per_cm3": {"300 K": 4e+20, "600 K": 5e+20, "900 K": 6e+20}, "seebeck_coefficient_at_that_power_factor_microvolt_per_K": {"300 K": -113, "600 K": -165, "900 K": -182}, "gap_of_these_bands_eV": 3.24}, "ground_state": {"method": "r²SCAN+rVV10", "program": "dft", "energy_above_hull_meV_per_atom": 0, "magnetic_order": "none"}, "notes_on_the_results": {"notes": ["The bands have a gap of 3.24 eV, against a gap of 3.26 eV without spin–orbit coupling.", "Within 0.3 eV of their bottom, the conduction bands have minima at Γ (one valley), at Γ (one valley, 0.06 eV higher), at the zone-boundary point k = (0, 0, 0.5) (one valley, shared by 2 bands, 0.10 eV higher), at Γ (one valley, 0.13 eV higher) and further off at other points. Here k is in the reciprocal axes of the conventional cell. Valleys with a barrier of under 15 meV between them count as one. Where two bands cross, the interpolation can make the crossing look like a valley.", "The sums count the calculated bands' states within 1.2 eV of the band edges, with BoltzTraP2's limit on the Fermi function's argument (fd._FD_XMAX) set to 60. For the second set, our script finds the mean squared velocity at each energy in bins of 0.005 meV, on up to eight randomly shifted k-meshes.", "BoltzTraP2 interpolated the bands from 188 k-points that symmetry leaves distinct, and misses further points near the edges by about 3 meV. The crystal's lattice planes lie up to 11.9 Å apart, so each k-point near a band edge was put on a line of 12 across the zone, at right angles to those planes. As a check, the sums were repeated with lines of half as many, and with a Fourier series that is smoother from one line to the next, each time with other random shifts. That changes the given tables of Seebeck coefficients and conductivities by 3% or less, with a coefficient's size taken as at least 86 μV/K and at most 500."]}, "run_times": {"this_property": ["r²SCAN single point (36 atoms, 12 k-points): 18 s on 4 vCPUs (AMD EPYC).", "r²SCAN single point (36 atoms, 54 k-points): 14 s on 16 vCPUs (AMD EPYC).", "r²SCAN single point with band energies, 2 runs (36 atoms, 12 k-points): 11 s (bands at 4 k-points) and 34 s (bands at 47 k-points) on 16 vCPUs (AMD EPYC).", "r²SCAN+SOC single point with band energies, 3 runs (36 atoms, 12 k-points): from 26 s (bands at 4 k-points) to 4.8 min (bands at 74 k-points) on 16 vCPUs, summing to 6.2 min.", "r²SCAN+SOC single point with band energies (36 atoms, 12 k-points, bands at 124 k-points): 4.6 min on 16 vCPUs (Intel Xeon).", "BoltzTraP2, band interpolation and Boltzmann transport, 3 runs (36 atoms, 35 bands): from 19 s to 26 s (both of those: 188 irreducible k-points) on 4 vCPUs (AMD EPYC), summing to 65 s.", "BoltzTraP2, band interpolation and search for valleys (36 atoms, 35 bands, 70 irreducible k-points): 2 s on 4 vCPUs (AMD EPYC).", "Together these used 3.2 vCPU-hours."]}}